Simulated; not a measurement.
{"series": "A free film of polar orthorhombic (Pca2₁) ZrO2 with (001) faces, 4 layers of cations thick, at its crystal's own lattice, with both faces ended alike", "what_changes": "the ending", "about": "These values are gathered from the members' own records, and the series may have further members that aren't given here. A pair of members is compared in the methods that have both. The methods disagree on it if two put it in opposite orders, each by more than any stated margin, and it's otherwise too close to tell if one is within that margin. Signs are counted likewise. A percentage is null where the mean size is within the margin. Agreement between methods doesn't show that they're right.", "quantities": [{"quantity": "the film's gap, in eV", "methods_and_checks": [{"for": ["bare"], "about": "Single points, in VASP unless another code is named, on r²SCAN+rVV10 structures that the learned potential PET-MAD searched, at 0 K with static nuclei. One-shot HSE06 is HSE06's energy and levels on r²SCAN+rVV10's orbitals, without self-consistency. The crystals' ionisation energies in HSE06, one-shot or self-consistent, against 9 from photoemission on oxides and GaN: 7% off on average (our mark is 10%), and 3 are too large in size; the changes between them are 71% off (mark 50%), and 24 of 27 go the right way. This missed our marks. A search with twice the effort, from another seed, found a lower form, by over 0.02 J/m², in 0 of 40 bare films that keep their phase. The largest gain was 0.00 J/m², or 0% of their mean surface energy. The records give the forms so found, but a film with no such start may have missed as much. One-shot gaps are wider than self-consistent ones by 10% in TiO2, 32% in CeO2, and within 5% of them in our other compounds that had both."}, {"for": ["2 × (H2O taken up) on each face"], "about": "Single points, in VASP unless another code is named, on r²SCAN+rVV10 structures that the learned potential PET-MAD searched, at 0 K with static nuclei. One-shot HSE06 is HSE06's energy and levels on r²SCAN+rVV10's orbitals, without self-consistency. The crystals' ionisation energies in HSE06, one-shot or self-consistent, against 9 from photoemission on oxides and GaN: 7% off on average (our mark is 10%), and 3 are too large in size; the changes between them are 71% off (mark 50%), and 24 of 27 go the right way. This missed our marks. A search with twice the effort, from another seed, found a lower form, by over 0.02 J/m², in 3 of 34 films with an ending or moved ions that keep their phase. The largest gain was 0.09 J/m², or 8% of their mean surface energy. The records give the forms so found, but a film with no such start may have missed as much. With hydrogen on the faces, the levels depend on which of several nearly tied arrangements is lowest. In 33 of our first 94 watered films with several forms, those within 0.1 eV of each other differed by over 0.5 eV in the vacuum's step, and by up to 1.9 eV, or 30% of an ionisation energy. One-shot gaps are wider than self-consistent ones by 10% in TiO2, 32% in CeO2, and within 5% of them in our other compounds that had both."}, {"for": ["2 × (O replaced by 2 F) on each face"], "about": "Single points, in VASP unless another code is named, on r²SCAN+rVV10 structures that the learned potential PET-MAD searched, at 0 K with static nuclei. One-shot HSE06 is HSE06's energy and levels on r²SCAN+rVV10's orbitals, without self-consistency. The crystals' ionisation energies in HSE06, one-shot or self-consistent, against 9 from photoemission on oxides and GaN: 7% off on average (our mark is 10%), and 3 are too large in size; the changes between them are 71% off (mark 50%), and 24 of 27 go the right way. This missed our marks. A search with twice the effort, from another seed, found a lower form, by over 0.02 J/m², in 3 of 34 films with an ending or moved ions that keep their phase. The largest gain was 0.09 J/m², or 8% of their mean surface energy. The records give the forms so found, but a film with no such start may have missed as much. One-shot gaps are wider than self-consistent ones by 10% in TiO2, 32% in CeO2, and within 5% of them in our other compounds that had both."}], "members": [{"member": "bare", "note": "It has left its phase, as it was cut.", "r²SCAN+rVV10": 3.99, "one-shot HSE06": 5.19, "HSE06": 5.06}, {"member": "2 × (H2O taken up) on each face", "note": "A film that we count as having left this phase is 0.16 J/m² lower in r²SCAN+rVV10. Its faces have over 11 μC/cm² of uncancelled charge. Any faces with which it leaves its phase are passed over, so its faces needn't be those that it has at other thicknesses.", "r²SCAN+rVV10": 3.87, "one-shot HSE06": 4.93, "HSE06": 4.73}, {"member": "2 × (O replaced by 2 F) on each face", "note": "It has left its phase, as it was cut.", "r²SCAN+rVV10": 4.55, "one-shot HSE06": 5.77, "HSE06": 5.68}], "agreement": {"margin": 0.05, "all methods": {"on_each_member's_sign": {"agree": 3, "disagree": 0}, "on_each_pair's_order": {"agree": 3, "disagree": 0}}, "one-shot HSE06 against r²SCAN+rVV10": {"on_each_member's_sign": {"agree": 3, "disagree": 0}, "on_each_pair's_order": {"agree": 3, "disagree": 0}, "mean_difference": 1.16, "mean_absolute_difference_as_percent_of_the_mean_size": 28.0, "mean_absolute_difference_in_changes_between_members_as_percent_of_their_mean_size": 23.5}, "HSE06 against r²SCAN+rVV10": {"on_each_member's_sign": {"agree": 3, "disagree": 0}, "on_each_pair's_order": {"agree": 3, "disagree": 0}, "mean_difference": 1.02, "mean_absolute_difference_as_percent_of_the_mean_size": 24.7, "mean_absolute_difference_in_changes_between_members_as_percent_of_their_mean_size": 39.7}}}, {"quantity": "the vacuum's level beside the polarisation's negative face, over that beside its positive one, in eV", "methods_and_checks": [{"for": ["bare"], "about": "Single points, in VASP unless another code is named, on r²SCAN+rVV10 structures that the learned potential PET-MAD searched, at 0 K with static nuclei. One-shot HSE06 is HSE06's energy and levels on r²SCAN+rVV10's orbitals, without self-consistency. It hasn't been checked against measurements. A search with twice the effort, from another seed, found a lower form, by over 0.02 J/m², in 0 of 40 bare films that keep their phase. The largest gain was 0.00 J/m², or 0% of their mean surface energy. The records give the forms so found, but a film with no such start may have missed as much."}, {"for": ["2 × (H2O taken up) on each face"], "about": "Single points, in VASP unless another code is named, on r²SCAN+rVV10 structures that the learned potential PET-MAD searched, at 0 K with static nuclei. One-shot HSE06 is HSE06's energy and levels on r²SCAN+rVV10's orbitals, without self-consistency. It hasn't been checked against measurements. A search with twice the effort, from another seed, found a lower form, by over 0.02 J/m², in 3 of 34 films with an ending or moved ions that keep their phase. The largest gain was 0.09 J/m², or 8% of their mean surface energy. The records give the forms so found, but a film with no such start may have missed as much. With hydrogen on the faces, the levels depend on which of several nearly tied arrangements is lowest. In 33 of our first 94 watered films with several forms, those within 0.1 eV of each other differed by over 0.5 eV in the vacuum's step, and by up to 1.9 eV, or 30% of an ionisation energy."}, {"for": ["2 × (O replaced by 2 F) on each face"], "about": "Single points, in VASP unless another code is named, on r²SCAN+rVV10 structures that the learned potential PET-MAD searched, at 0 K with static nuclei. One-shot HSE06 is HSE06's energy and levels on r²SCAN+rVV10's orbitals, without self-consistency. It hasn't been checked against measurements. A search with twice the effort, from another seed, found a lower form, by over 0.02 J/m², in 3 of 34 films with an ending or moved ions that keep their phase. The largest gain was 0.09 J/m², or 8% of their mean surface energy. The records give the forms so found, but a film with no such start may have missed as much."}], "members": [{"member": "bare", "note": "It has left its phase, as it was cut.", "r²SCAN+rVV10": 0.0, "r²SCAN": 0.0, "PBEsol": 0.0, "LDA": 0.0}, {"member": "2 × (H2O taken up) on each face", "note": "A film that we count as having left this phase is 0.16 J/m² lower in r²SCAN+rVV10. Its faces have over 11 μC/cm² of uncancelled charge. Any faces with which it leaves its phase are passed over, so its faces needn't be those that it has at other thicknesses.", "r²SCAN+rVV10": 0.45, "r²SCAN": 0.45, "PBEsol": 0.37, "LDA": 0.37}, {"member": "2 × (O replaced by 2 F) on each face", "note": "It has left its phase, as it was cut.", "r²SCAN+rVV10": 0.0, "r²SCAN": 0.0, "PBEsol": 0.0, "LDA": 0.0}], "agreement": {"margin": 0.05, "all methods": {"on_each_member's_sign": {"agree": 1, "disagree": 0, "too_close_to_tell": 2}, "on_each_pair's_order": {"agree": 2, "disagree": 0, "too_close_to_tell": 1}}, "r²SCAN against r²SCAN+rVV10": {"on_each_member's_sign": {"agree": 1, "disagree": 0, "too_close_to_tell": 2}, "on_each_pair's_order": {"agree": 2, "disagree": 0, "too_close_to_tell": 1}, "mean_difference": 0.0, "mean_absolute_difference_as_percent_of_the_mean_size": 0.0, "mean_absolute_difference_in_changes_between_members_as_percent_of_their_mean_size": 0.0}, "PBEsol against r²SCAN+rVV10": {"on_each_member's_sign": {"agree": 1, "disagree": 0, "too_close_to_tell": 2}, "on_each_pair's_order": {"agree": 2, "disagree": 0, "too_close_to_tell": 1}, "mean_difference": -0.0267, "mean_absolute_difference_as_percent_of_the_mean_size": 17.8, "mean_absolute_difference_in_changes_between_members_as_percent_of_their_mean_size": 17.8}, "LDA against r²SCAN+rVV10": {"on_each_member's_sign": {"agree": 1, "disagree": 0, "too_close_to_tell": 2}, "on_each_pair's_order": {"agree": 2, "disagree": 0, "too_close_to_tell": 1}, "mean_difference": -0.0267, "mean_absolute_difference_as_percent_of_the_mean_size": 17.8, "mean_absolute_difference_in_changes_between_members_as_percent_of_their_mean_size": 17.8}}}]}